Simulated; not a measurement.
{"formula": "K4CdPu3O12", "space_group": "Im-3m", "property": "magnetic ground state among collinear orders", "method": {"name": "r²SCAN", "program": "dft", "known_error": "On compounds of Ce, Yb and the actinides in our tests, it told rightly whether a magnet has a net moment or is an antiferromagnet in 29 of 41, and gave moments to 30 of 43 that have no magnetic order."}, "notes": ["The moments are spins alone, and a site's is that within a sphere whose radius is about 0.4 of its atom's shortest bond.", "A label such as O1 counts that element's sites, in the structure's order.", "The values with spin–orbit coupling rest on a further run, with no atom moved and the spins started along c. All the others leave it out. A small change in an actinide's spin doesn't show that the coupling matters little.", "A partly filled 5f shell has several states in r²SCAN, and a calculation can end in one that is up to 0.1 eV per atom above the lowest, with another gap and another ranking of the magnetic orders.", "The moments on plutonium are the spins alone, without the orbital moment, which opposes the spin and is usually as large or larger. The real moments on plutonium, and their order, may be quite different, or they may vanish.", "r²SCAN puts the filled 5f levels of plutonium too high and the empty ones too low, so the real gap may be much wider than r²SCAN's, as it was by 1.5 to 2 eV in our tests of three dioxides.", "The ground state's two gaps alone don't show whether spin–orbit coupling has inverted the bands.", "With spin–orbit coupling a gap in r²SCAN is usually too narrow, unless the bands are inverted, so it needn't be nearer the real one than the gap without."], "caution": "Some of these results are doubtful; see the notes after them.", "structure": {"cell": {"a": 8.471}, "sites": [["K", "8c", 0.25, 0.25, 0.25], ["Cd", "2a", 0, 0, 0], ["Pu", "6b", 0, 0.5, 0.5], ["O", "12d", 0.25, 0, 0.5], ["O", "12e", 0.2728, 0, 0]], "relaxed_in": "r²SCAN", "starting_structure": "a calculated one from the Alexandria database"}, "values": {"magnetic_order": "ferromagnetic", "kind_of_order_is_decided_in_this_method": true, "net_moment_μB_per_formula_unit": 6.0, "magnetisation_T": 0.23, "site_moments_μB": {"Pu": 1.96, "O1": -0.1, "O2": -0.12}, "with_spin_orbit": {"sizes_of_spin_moments_μB": {"Pu": 1.81}, "net_spin_moment_μB_per_formula_unit": 5.65}, "without_it_on_the_same_k_points": {"sizes_of_spin_moments_μB": {"Pu": 1.96}, "net_spin_moment_μB_per_formula_unit": 6.0}, "list_of_orders": [{"order": "parallel spins", "energy_meV_per_magnetic_atom": 0}, {"order": "spins opposed in 1/6 of the Pu–Pu pairs at 4.24 Å and 1/3 at 5.99 Å", "energy_meV_per_magnetic_atom": 4.4}, {"order": "spins opposed in 1/3 of the Pu–Pu pairs at 4.24 Å and 2/3 at 5.99 Å", "energy_meV_per_magnetic_atom": 9.1}, {"order": "spins opposed in 1/3 of the Pu–Pu pairs at 4.24 Å and half at 5.99 Å", "energy_meV_per_magnetic_atom": 10.2}, {"order": "spins opposed in all of the Pu–Pu pairs at 4.24 Å and none at 5.99 Å", "energy_meV_per_magnetic_atom": 41}]}, "ground_state": {"method": "r²SCAN", "program": "dft", "energy_above_hull_meV_per_atom": 9}, "notes_on_the_results": {"notes": ["By their coarse meshes of k-points, the list's energies can be several meV off.", "The pairs that O bridges at over 140° are Pu–O–Pu at 4.24 Å (180°).", "This is the lowest state found from seven collinear starts. The list's distances and energies, per Pu, are from rougher runs with fewer k-points, on the structure relaxed from parallel spins. With the two compared states relaxed and with the full k-points, the best other state of short period (spins opposed in 1/3 of the pairs at 4.24 Å and 2/3 at 5.99 Å) lies 9.0 meV per Pu higher. An order that turns over less often, as with two layers up and two down, or unevenly, as with one spin in four, lies closer to parallel spins, at +4.4 meV per Pu with the full k-points, but isn't counted as the best other state. The list leaves out further states, from +23 up."]}}